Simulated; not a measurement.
{"formula": "FeS6F2", "space_group": "P-1", "property": "infrared spectrum", "method": {"name": "r²SCAN+rVV10, from the harmonic vibrations at Γ and the Born charges, with those charges from Berry phases, and with the electronic permittivity in HSE06", "program": "dft", "known_error": "In our tests of r²SCAN on 200 measured infrared and Raman lines of 41 crystals, half of the frequencies were within 1.6% and nine in ten within 7%, soft ones worst, but no intensity was compared with a measurement; none of those tests was on a magnet."}, "notes": ["In our tests HSE06's electronic permittivity was 5% below the measured one in MnO, and 7 to 25% below PBEsol+U's in four oxides.", "By symmetry, the optical modes are 12Ag, seen in Raman spectra alone; and 12Au, seen in infrared spectra alone.", "Only a few kinds of bond are examined in naming a mode's motion, so it may also stretch others.", "The lines are at their harmonic, transverse frequencies, and a negative one is imaginary. Stability away from Γ wasn't calculated. Intensities are areas, averaged over directions and for a mole of the formula as it's written. A relative one has the largest as 100, and is null where symmetry forbids the line. Only the main shares of the kinetic energy are given.", "The remaining notes are on the crystal's structure and ground state.", "Without a U, the gap in r²SCAN+rVV10 of a compound with moments on an open d shell can be several times too narrow.", "r²SCAN+rVV10 can choose the wrong magnetic order, or give one to a crystal that really has none."], "caution": "Some of these results are doubtful; see the notes after them.", "structure": {"cell": {"a": 3.668, "b": 6.701, "c": 6.993, "alpha": 77.53, "beta": 84.22, "gamma": 84.1}, "sites": [["Fe", "1a", 0, 0, 0], ["S", "2i", 0.0547, 0.757, 0.5738], ["S", "2i", 0.1414, 0.2638, 0.693], ["S", "2i", 0.1706, 0.4828, 0.2332], ["F", "2i", 0.4309, 0.8471, 0.9284]], "relaxed_in": "r²SCAN+rVV10", "starting_structure": "a calculated one from the Alexandria database"}, "values": {"infrared_active_lines": 12, "strongest_line_cm-1": null, "as_calculated_for_the_unstable_structure": {"strongest_line_cm-1": 512, "its_intensity_km_per_mol": 540, "total_intensity_km_per_mol": 1051, "highest_polar_longitudinal_frequency_cm-1": 553, "lines": [{"frequency_cm-1": -68, "symmetry": "Au", "relative_intensity": 41, "raman_active": false, "kinetic_energy": "F 63%, Fe 36%", "motion": "bends FeF₂ groups"}, {"frequency_cm-1": 75, "symmetry": "Au", "relative_intensity": 1, "raman_active": false, "kinetic_energy": "Fe 39%, S 34%, F 27%", "motion": "shifts FeF₂ groups"}, {"frequency_cm-1": 81, "symmetry": "Ag", "relative_intensity": null, "raman_active": true, "kinetic_energy": "S 82%, F 18%", "motion": "turns S₆ groups"}, {"frequency_cm-1": 111, "symmetry": "Ag", "relative_intensity": null, "raman_active": true, "kinetic_energy": "S 97%", "motion": "turns S₆ groups"}, {"frequency_cm-1": 113, "symmetry": "Au", "relative_intensity": 2, "raman_active": false, "kinetic_energy": "Fe 45%, S 33%, F 22%", "motion": "shifts FeF₂ groups"}, {"frequency_cm-1": 117, "symmetry": "Ag", "relative_intensity": null, "raman_active": true, "kinetic_energy": "S 87%", "motion": "turns S₆ groups"}, {"frequency_cm-1": 137, "symmetry": "Au", "relative_intensity": 3, "raman_active": false, "kinetic_energy": "Fe 67%, S 30%", "motion": "stretches Fe–S"}, {"frequency_cm-1": 159, "symmetry": "Ag", "relative_intensity": null, "raman_active": true, "kinetic_energy": "F 67%, S 33%", "motion": "turns FeF₂ groups"}, {"frequency_cm-1": 180, "symmetry": "Au", "relative_intensity": 35, "raman_active": false, "kinetic_energy": "F 69%, S 19%", "motion": "bends FeF₂ groups"}, {"frequency_cm-1": 199, "symmetry": "Au", "relative_intensity": 3, "raman_active": false, "kinetic_energy": "S 90%", "motion": "bends S₆ groups"}, {"frequency_cm-1": 201, "symmetry": "Ag", "relative_intensity": null, "raman_active": true, "kinetic_energy": "S 90%", "motion": "bends S₆ groups"}, {"frequency_cm-1": 202, "symmetry": "Ag", "relative_intensity": null, "raman_active": true, "kinetic_energy": "F 87%", "motion": "turns FeF₂ groups"}, {"frequency_cm-1": 212, "symmetry": "Ag", "relative_intensity": null, "raman_active": true, "kinetic_energy": "S 98%", "motion": "bends S₆ groups"}, {"frequency_cm-1": 225, "symmetry": "Au", "relative_intensity": 2, "raman_active": false, "kinetic_energy": "S 95%", "motion": "bends S₆ groups"}, {"frequency_cm-1": 293, "symmetry": "Au", "relative_intensity": 2, "raman_active": false, "kinetic_energy": "S 97%", "motion": "bends S₆ groups"}, {"frequency_cm-1": 294, "symmetry": "Ag", "relative_intensity": null, "raman_active": true, "kinetic_energy": "S 100%", "motion": "bends S₆ groups"}, {"frequency_cm-1": 338, "symmetry": "Au", "relative_intensity": 0, "raman_active": false, "kinetic_energy": "S 100%", "motion": "stretches S–S antisymmetrically"}, {"frequency_cm-1": 396, "symmetry": "Ag", "relative_intensity": null, "raman_active": true, "kinetic_energy": "S 89%", "motion": "stretches S–S"}, {"frequency_cm-1": 413, "symmetry": "Ag", "relative_intensity": null, "raman_active": true, "kinetic_energy": "F 78%, S 22%", "motion": "stretches Fe–F symmetrically"}, {"frequency_cm-1": 423, "symmetry": "Ag", "relative_intensity": null, "raman_active": true, "kinetic_energy": "S 90%", "motion": "stretches S–S"}, {"frequency_cm-1": 429, "symmetry": "Au", "relative_intensity": 3, "raman_active": false, "kinetic_energy": "S 99%", "motion": "stretches S–S"}, {"frequency_cm-1": 477, "symmetry": "Au", "relative_intensity": 1, "raman_active": false, "kinetic_energy": "S 100%", "motion": "stretches S–S"}, {"frequency_cm-1": 489, "symmetry": "Ag", "relative_intensity": null, "raman_active": true, "kinetic_energy": "S 99%", "motion": "stretches S–S"}, {"frequency_cm-1": 512, "symmetry": "Au", "relative_intensity": 100, "raman_active": false, "kinetic_energy": "F 61%, Fe 39%", "motion": "stretches Fe–F antisymmetrically"}]}}, "ground_state": {"method": "r²SCAN+rVV10", "program": "dft", "energy_above_hull_meV_per_atom": 212, "magnetic_order": "antiferromagnetic"}, "notes_on_the_results": {"notes": ["No line or strength counts as a value, since the structure is unstable.", "The Born charges, as means over directions and each element's atoms, are 2.24 for Fe, 0.13 for S and −1.50 for F. A line's dipole needn't follow from the mean Born charges, since their principal values run from 1.70 to 3.08 for Fe, from −0.14 to 0.50 for S and from −1.97 to −1.24 for F.", "An imaginary frequency means that in r²SCAN+rVV10 the crystal would distort along that vibration. Moving the atoms along the vibration at 68i cm⁻¹ would lower the space group to P1."]}, "run_times": {"this_property": ["r²SCAN+rVV10 finite-difference Γ-point phonons with their ground state (18 atoms, 80 k-points, spin-polarised): 7.6 min on 16 vCPUs (AMD EPYC).", "r²SCAN+rVV10 single point with Berry-phase polarisation, 28 runs (18 atoms, 5×5×5 k-mesh, spin-polarised): 11 to 40 s each on 16 vCPUs (AMD EPYC), summing to 14 min.", "HSE06 single point (18 atoms, 3×3×3 k-mesh, spin-polarised): 33 s on 16 vCPUs (AMD EPYC).", "HSE06 DFPT permittivity and Born charges with their ground state (18 atoms, 3×3×3 k-mesh, further k-points of its own for the field's response, spin-polarised): 8.1 min on 32 vCPUs (AMD EPYC).", "Together these used 10 vCPU-hours."]}}